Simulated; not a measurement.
{"formula": "LiNiPO4", "space_group": "Cmcm", "property": "lattice thermal conductivity", "of": {"temperature_K": 600}, "method": {"name": "the phonons' Boltzmann equation with three-phonon, four-phonon and isotope scattering but none by spins, and wave-like tunnelling between branches, on forces from r²SCAN+U", "program": "The DFT code, phono3py 4.13 and FourPhonon 1.3, with our own scripts for the force constants", "known_error": "In our test of r²SCAN near 300 K on 7 crystals with such strongly damped phonons, it was typically a factor of 1.4 from the measured value, and mostly too low. None of those was a metal or a magnet, or held hydrogen."}, "notes": ["The conductivity is a mean over directions, for the perfect lattice as it is at 0 K, whether or not that survives to this temperature.", "The force constants were fitted to the forces in 50 randomly displaced supercells, with Born charges found by perturbation theory with PBEsol+U, on the crystal as relaxed in that, with a U of 6.2 eV on Ni.", "The forces are those of the antiferromagnetic state that was calculated, at 0 K. Heat that the spins carry is left out, and so is their scattering of phonons. That scattering would lower the lattice's part, above all where the spins are disordered. In our test at 300 K, MnF₂, MnO and MnTe, and NiO and Fe₂O₃ with a U, came out at 0.7 to 1.4 times their measured conductivities, but Cr₂O₃ at 3.4 times.", "The strongest bonds set the cubic forces' share, which says little of a loosely held atom.", "The carriers' medians are weighted by the heat that each mode carries, and that of the free path needn't be the product of the other two. These medians follow whichever modes still carry the heat, so more scattering can raise them.", "Branches are counted from the lowest at each wavevector.", "The phonons' mesh has 630 wavevectors, and a listed mode's share of the heat is that of all its equivalent wavevectors together. The modes nearest Γ also stand for the longer waves that the mesh misses, so their shares, and those of the lowest frequencies, depend on the mesh.", "Tunnelling between branches is in the conductivity, and is left out of the shares of the heat and of the medians.", "An element's sites are numbered in the order in which the structure lists them.", "The heat capacity and the diffusivity too are the vibrations' alone.", "Wavevectors q are in the reciprocal axes of the conventional cell.", "The remaining notes are on the crystal's structure and ground state.", "The measured crystal that matches it was made under high pressure, and may be only metastable at normal pressure.", "In our tests on oxides of divalent Mn or Ni, the gap in r²SCAN with a U was mostly too narrow, by up to 1.8 eV.", "r²SCAN+U can choose the wrong magnetic order, or give one to a crystal that really has none."], "caution": "Some of these results are doubtful; see the notes after them.", "values": {"conductivity_W_per_m_K": 4.7, "conductivity_by_axis_W_per_m_K": {"a": 4.6, "b": 4.5, "c": 4.9}, "isotopically_pure_conductivity_W_per_m_K": 4.7, "conductivity_in_100_nm_grains_W_per_m_K": 3.9, "conductivity_by_axis_within_one_100_nm_grain_W_per_m_K": {"a": 4.0, "b": 3.6, "c": 4.2}, "frequency_below_which_heat_is_carried_in_100_nm_grains_cm-1": {"50%": 113, "90%": 302}, "percent_of_heat_by_the_lowest_three_branches_in_100_nm_grains": 72, "lattice_thermal_diffusivity_mm2_per_s": 1.2, "isochoric_heat_capacity_MJ_per_m3_K": 3.79, "heat_carriers": {"median_free_path_nm": 11, "median_speed_km_per_s": 3.9, "median_lifetime_ps": 2.8, "percent_of_heat_capacity_that_carries_half_the_heat": 1.1}, "frequency_below_which_heat_is_carried_cm-1": {"50%": 101, "90%": 263}, "percent_of_heat_by_frequency_cm-1": {"0 to 100": 49, "100 to 200": 37, "200 to 300": 6, "300 to 400": 2, "400 to 500": 1, "500 to 600": 1, "over 600": 5}, "percent_of_heat_by_branch": {"1": 23, "2": 31, "3": 23, "4": 4, "5": 3, "6": 1, "7 to 42": 15}, "modes_that_carry_the_most_heat": [{"branch": 3, "at": "q = (0, 1/5, 0)", "equivalent_wavevectors": 2, "frequency_cm-1": 65, "speed_km_per_s": 7.7, "lifetime_ps": 11, "percent_of_heat": 3.1}, {"branch": 2, "at": "q = (0, 1/5, 0)", "equivalent_wavevectors": 2, "frequency_cm-1": 37, "speed_km_per_s": 4.4, "lifetime_ps": 23, "percent_of_heat": 2.2}, {"branch": 3, "at": "q = (1/9, 1/5, 0)", "equivalent_wavevectors": 4, "frequency_cm-1": 79, "speed_km_per_s": 7.0, "lifetime_ps": 5.8, "percent_of_heat": 2.2}, {"branch": 2, "at": "q = (0, 0, 1/7)", "equivalent_wavevectors": 2, "frequency_cm-1": 34, "speed_km_per_s": 4.4, "lifetime_ps": 24, "percent_of_heat": 2.1}, {"branch": 3, "at": "q = (0, 1/5, 1/7)", "equivalent_wavevectors": 4, "frequency_cm-1": 87, "speed_km_per_s": 7.3, "lifetime_ps": 4.9, "percent_of_heat": 2.1}, {"branch": 3, "at": "q = (1/9, 1/5, 1/7)", "equivalent_wavevectors": 8, "frequency_cm-1": 96, "speed_km_per_s": 6.8, "lifetime_ps": 2.9, "percent_of_heat": 1.9}, {"branch": 2, "at": "q = (0, 1/5, 1/7)", "equivalent_wavevectors": 4, "frequency_cm-1": 47, "speed_km_per_s": 4.2, "lifetime_ps": 13, "percent_of_heat": 1.8}, {"branch": 3, "at": "q = (1/9, 0, 0)", "equivalent_wavevectors": 2, "frequency_cm-1": 56, "speed_km_per_s": 7.9, "lifetime_ps": 7.2, "percent_of_heat": 1.7}], "heat_capacity_weighted_anharmonic_linewidth_percent_of_frequency": 6.2, "cubic_forces_at_classical_thermal_displacements_percent_of_harmonic": 20, "four_phonon_percent_of_heat_carrying_phonons_scattering": 12, "tunnelling_percent_of_conductivity": 14}, "structure": {"cell": {"a": 5.376, "b": 8.143, "c": 6.11}, "sites": [["Li", "4c", 0, 0.3295, 0.25], ["Ni", "4a", 0, 0, 0], ["P", "4c", 0, 0.6491, 0.25], ["O", "8f", 0, 0.2462, 0.5443], ["O", "8g", 0.2308, 0.531, 0.25]], "relaxed_in": "r²SCAN+U (U = 2.4 eV on Ni)", "starting_structure": "a measured one from the Crystallography Open Database"}, "ground_state": {"method": "r²SCAN+U", "program": "dft", "energy_above_hull_meV_per_atom": 0, "magnetic_order": "antiferromagnetic"}, "notes_on_the_results": {"notes": ["The conductivity would be 14% higher without four-phonon scattering, and unchanged in the relaxation-time approximation.", "Our own correction for the longest sound waves, which phono3py's mesh samples poorly, gives 11% of the conductivity.", "The grains' walls are taken to scatter every phonon. The conductivity in grains includes 0.64 W/(m K) of tunnelling, which was calculated again with the walls' scattering added to the modes' widths. The values by axis within one grain include tunnelling.", "Tunnelling isn't calculated again for the mean values without four-phonon scattering and with one isotope of each element, but is held at 0.63 W/(m K).", "By the fitted force constants, the lowest optical mode at Γ is 146 cm⁻¹, moving the atoms mostly along c, with 58% of its kinetic energy on O (56% on O1), 30% on P and 13% on Li; and the lowest mode of the waves that double the cell, at q = (0, 0, 1/2), is 103 cm⁻¹, moving the atoms mostly along a, with 45% of its kinetic energy on Ni, 32% on O (19% on O2 and 14% on O1) and 15% on P. A mode can be low because its atoms are heavy, so these shares needn't show which atom is held most loosely.", "At 600 K its phonons are strongly damped. Heat then also shifts their frequencies, which is left out, and can change the value by a third or more.", "A separate calculation of its harmonic spectrum, by frozen waves, found no imaginary mode at its own wavevectors."]}, "run_times": {"this_property": ["Drawing of randomly displaced supercells: 3 s on 4 vCPUs (AMD EPYC).", "r²SCAN+U single point, 54 runs (spin-polarised): from 19 s (84 atoms, 2×2×2 k-mesh) to 76 s (140 atoms, 2×2×2 k-mesh) on 16 vCPUs, summing to 33 min.", "PBEsol+U single point, 2 runs (28 atoms, spin-polarised): 18 s (36 k-points) and 54 s (144 k-points) on 4 vCPUs (Intel Xeon).", "PBEsol+U relaxation (28 atoms, 36 k-points, spin-polarised, 6 steps): 22 s on 4 vCPUs (Intel Xeon 6975P-C).", "PBEsol+U single point with band energies, 2 runs (28 atoms, 144 k-points, spin-polarised): 38 s (bands at 15 k-points) and 60 s (bands at 73 k-points) on 4 vCPUs (Intel Xeon 6975P-C).", "PBEsol+U DFPT permittivity and Born charges with their ground state (28 atoms, 36 k-points, 144-point k-mesh for the field's response in a reduced basis, spin-polarised): 78 s on one H100 GPU.", "phono3py and FourPhonon, phonon Boltzmann transport with three-phonon scattering and randomly sampled four-phonon processes, after a fit of force constants to given forces (14 atoms, 630 three-phonon q-points): 4.4 min on 16 vCPUs (Intel Xeon).", "Together these used 10 vCPU-hours and 78 s of an H100."]}}